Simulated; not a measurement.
{"formula": "Mg3RuO6", "space_group": "R-3", "property": "Mössbauer parameters", "of": {"nucleus": "99Ru"}, "method": {"name": "r²SCAN", "program": "dft", "known_error": "In our tests its isomer shifts missed 11 measured ones by 0.06 mm/s on average, of a range of 1.9."}, "notes": ["The parameters are for atoms at rest. Velocities are for the γ ray of 89.4 keV. The coupling is eQVzz, for the excited level's tabulated quadrupole moment Q of +231 mb (Stone, IAEA, INDC(NDS)-0833, 2021). A site's number counts its element's sites in the structure's order.", "The hyperfine field rests on the calculated magnetic order, leaves out its orbital and dipolar parts, which can be as large, and isn't given as a value. In our tests on two oxides, with parallel spins, it was 0.9 and 2.9 times the measured one.", "The isomer shift is against Ru metal, from the density at the nucleus by a straight line that is fitted to the measured shifts of 11 sites. Four of those are complex ions, which we calculated in salts of our own choice. We haven't compared this nucleus's calculated couplings with measured ones.", "The gradients are those of the magnetic state, whose order, uneven filling of the orbitals or slight distortion can give a site a gradient or an asymmetry that the structure's symmetry forbids.", "The gradient at Ru depends on how its open d shell is filled, which spin–orbit coupling, left out here, can change. In our tests on four salts of Fe with nearly degenerate d orbitals, the splittings were mostly 1.6 to 3 times too large.", "The remaining notes are on the crystal's structure and ground state.", "Without a U, r²SCAN can turn an insulating oxide or halide with moments into a metal.", "r²SCAN can give a metal moments that are too large, or that the real one lacks, and can choose the wrong order."], "caution": "The crystal's structure or ground state is in some doubt; see the notes after the results.", "values": {"sites": {"Ru1": {"isomer_shift_mm_per_s": 0.32, "quadrupole_coupling_mm_per_s": -0.05, "Vzz_1e21_V_per_m2": -0.6, "asymmetry": 0, "Vzz_axis": "along c", "contact_hyperfine_field_T": null}, "Ru2": {"isomer_shift_mm_per_s": 0.4, "quadrupole_coupling_mm_per_s": -0.14, "Vzz_1e21_V_per_m2": -1.77, "asymmetry": 0, "Vzz_axis": "along c", "contact_hyperfine_field_T": null}}, "mean_isomer_shift_mm_per_s": 0.36}, "structure": {"cell": {"a": 8.556, "c": 10.108}, "sites": [["Mg", "18f", 0.0415, 0.2671, 0.2052], ["Ru", "3a", 0, 0, 0], ["Ru", "3b", 0, 0, 0.5], ["O", "18f", 0.0218, 0.1869, 0.8846], ["O", "18f", 0.0226, 0.1973, 0.3977]], "relaxed_in": "r²SCAN", "starting_structure": "a calculated one from the Alexandria database"}, "ground_state": {"method": "r²SCAN", "program": "dft", "energy_above_hull_meV_per_atom": 59, "magnetic_order": "ferromagnetic"}, "notes_on_the_results": {"notes": ["At Ru1 the calculation gives a contact hyperfine field of −40.6 T, counted as positive along the crystal's net spin moment.", "At Ru2 the calculation gives a contact hyperfine field of −34.0 T, counted as positive along the crystal's net spin moment.", "By Löwdin's projections, Ru1's d orbitals hold 5.89 electrons, and dxy + dx²−y² − (dxz + dyz)/2 − dz² is +0.06, with z along the axis of Vzz; Ru2's d orbitals hold 5.86 electrons, and dxy + dx²−y² − (dxz + dyz)/2 − dz² is −0.09, with z along the axis of Vzz. These counts move charge from anions to cations, so they compare only between sites with like neighbours, and to about 0.03 electron. A positive imbalance makes Vzz more positive, but uneven p orbitals, which aren't counted, often outweigh it.", "The remaining notes are on the crystal's structure and ground state.", "The Ru ions lie on a symmetry axis and, by a rough count from the net moment, may have their d level partly filled. Uniform strains that split it led to no clearly lower state, but no run started from a Jahn–Teller distortion that alternates from ion to ion. So r²SCAN could have missed a gap that needs such a distortion, or an order of the orbitals or charges.", "The ground state leaves out spin–orbit coupling, which is strong on Ru, and can change or remove the moments, and with them the order and any gap."]}, "run_times": {"this_property": ["r²SCAN single point with electric field gradients, 2 runs (20 atoms, spin-polarised): 35 s (432 k-points) and 69 s (1,024 k-points) on 16 vCPUs (AMD EPYC).", "r²SCAN single point (20 atoms, 640 k-points, spin-polarised): 55 s on 16 vCPUs (AMD EPYC).", "Together these used 42 vCPU-minutes."]}}